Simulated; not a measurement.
{"formula": "Ti5Si3", "space_group": "P6_3/mcm", "property": "the elastic constants, and the bulk, shear and Young's moduli", "method": {"name": "small strains, starting from the crystal as relaxed in BEEF-vdW", "program": "VASP 6.6.1", "run_in": "BEEF-vdW", "as_run": ["VASP strained the relaxed crystal, in BEEF-vdW."], "in_general": "The cell is strained slightly along each independent direction, its atoms are relaxed, and the elastic constants are read from the stresses, in the ground state's own method and magnetic order. The moduli are Hill's means for a dense polycrystal at 0 K. They say how a perfect crystal gives at first, and nothing of when it yields or breaks. Our DFT code, VASP or ABINIT gives the forces and stresses, and our own scripts fit the constants to them. Outside our DFT code they also relax the atoms, and they correct VASP's stress for its cutoff."}, "notes": ["VASP strained the relaxed crystal, in BEEF-vdW."], "values": {"bulk_modulus_in_GPa": 143, "shear_modulus_in_GPa": 96, "Young's_modulus_in_GPa": 236}, "structure": {"cell": {"a": 7.459, "c": 5.115}, "sites": [["Ti", "4d", "1/3", "2/3", 0], ["Ti", "6g", 0.2496, 0, 0.25], ["Si", "6g", 0.6075, 0, 0.25]], "relaxed_in": "BEEF-vdW", "starting_structure": "a measured one from the Crystallography Open Database"}, "notes_on_the_results": {"notes": ["Elastic constants in GPa (atoms relaxed under strains of about 2%, x along a and y in the plane of a and b): C₁₁ = 287, C₁₂ = 113, C₁₃ = 54.0, C₃₃ = 275, C₄₄ = 94.6.", "A polycrystal, by Hill's mean: bulk modulus 143 GPa, shear modulus 96.4 GPa, Young's modulus 236 GPa, Poisson's ratio 0.22."]}, "run_times": {"this_calculation": ["The learned potential PET-OMat, finite-difference Hessian to precondition DFT's relaxation, 4 runs (16 atoms): 8 to 10 s each on 4 vCPUs (AMD EPYC), summing to 36 s.", "VASP, BEEF-vdW relaxation in a fixed cell for the elastic constants, 4 runs (16 atoms, 704 k-points, 3 steps): 11 to 27 min each on 32 vCPUs, summing to 71 min.", "Together these used 38 vCPU-hours."]}}